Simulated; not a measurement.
{"material": "amorphous Sr₀.₈Si₀.₂O₁.₂ on 4H-SiC", "family": "amorphous insulators on GaN and silicon carbide", "design": {"channel": "4H-SiC", "host": "Sr", "guest": "Si", "share": 0.2, "nitrogen": 0}, "what": "one periodic stack of amorphous Sr₀.₈Si₀.₂O₁.₂ and 4H-SiC(0001), with two interfaces", "formula": "Sr36C120H24O66Si129", "method": "Quenched from the melt with the learned potential PET-MAD, and partly relaxed in r²SCAN with the channel's inner planes held. The barriers use this stack's line-up, HSE06 edges for the channel, and dielectric-dependent PBE0 edges for the vibrating glass. The channel is two mirrored halves, whose backs are capped with hydrogen and face each other across a gap.", "check_against_measurements": {"summary": "Barriers for holes were compared with 18 photoemission values from three groups, mostly of simple oxides on GaN. A change of insulator within one group's values was 0.63 eV off, against 1.03 eV for predicting no change, but among the metal oxides alone it was hardly better than predicting no change. Barriers for electrons failed the same check (1.6 eV off, no better than no change), and oxynitrides, the interface's own dipole and the other properties are unchecked.", "properties": {"barrier for holes": {"bar": "missed, with an error in a change of 0.63 eV, where 0.5 was allowed and predicting no change gives 1.03", "least_change_taken_as_resolved": "0.65 eV"}}, "failed": {"barrier for electrons": "an error in a change of 1.63 eV, against a bar of 0.50 and 1.60 for predicting no change"}}, "known_limit": "Against 12 measured cases on GaN and SiC, ten of this method's conduction edges were within about 0.8 eV, as often high as low. MgO's was about 3 eV too low, and that of an oxide of Al and Ti 1.5 eV too high. So a change in the barrier for electrons between insulators was no better than predicting none.", "caveats": ["By our own rule, a cell is partly crystallised if its cations' strongest Bragg peak is over half a perfect crystal's. Glassy ones have 0.15 to 0.4 of it, and some lie between.", "The hybrid's gaps of these glasses can miss those of real films by about 2 eV either way. Silica's is 9.9 eV against a measured 8.9 (Afanas'ev and Stesmans, 2000), and MgO's barriers on GaN are 2.3 eV for holes and 0.1 for electrons, against a measured 1.2 and 2.8 (Supardan and colleagues, 2019)."], "quench_ps": 13.8, "partly_crystallised": false, "strongest_bragg_peak_of_the_cations": 0.404, "barriers_ev": {"electrons": 0.101, "holes": 1.849}, "r2scan_gap_at_one_k_point_ev": 1.326, "largest_force_left_ev_angstrom": 0.449, "structure_from_learned_potential": {"lattice_angstrom": [[9.228, 5.328, 0.0], [-9.228, 5.328, 0.0], [0.0, 0.0, 49.271]], "sites_fractional": [["Si", 0.0023, 0.5027, 0.5552], ["Si", 0.1665, 0.8338, 0.5574], ["Si", 0.9991, 0.0026, 0.5571], ["Si", 0.1648, 0.3331, 0.5553], ["Si", 0.3336, 0.6686, 0.5585], ["Si", 0.3388, 0.1734, 0.5583], ["Si", 0.5044, 0.5046, 0.5546], ["Si", 0.6661, 0.8369, 0.5582], ["Si", 0.5022, 0.0036, 0.5582], ["Si", 0.6697, 0.3394, 0.5549], ["Si", 0.8369, 0.6733, 0.5552], ["Si", 0.834, 0.169, 0.5559], ["C", 0.1683, 0.6679, 0.5438], ["C", 0.3348, 0.0037, 0.5449], ["C", 0.1691, 0.1689, 0.5442], ["C", 0.3343, 0.5012, 0.5445], ["C", 0.4992, 0.8349, 0.5445], ["C", 0.5026, 0.3369, 0.5429], ["C", 0.6692, 0.6719, 0.5431], ["C", 0.8324, 0.0027, 0.5439], ["C", 0.6688, 0.1713, 0.5441], ["C", 0.8369, 0.505, 0.5431], ["C", 0.0016, 0.8373, 0.5436], ["C", 0.9999, 0.3348, 0.5427], ["Si", 0.1675, 0.6673, 0.5054], ["Si", 0.3334, 0.0005, 0.5061], ["Si", 0.1672, 0.1667, 0.5056], ["Si", 0.3335, 0.5005, 0.5053], ["Si", 0.4994, 0.8335, 0.506], ["Si", 0.4999, 0.3333, 0.5048], ["Si", 0.6672, 0.6682, 0.505], ["Si", 0.8328, 0.0002, 0.5055], ["Si", 0.6667, 0.167, 0.5053], ["Si", 0.8341, 0.501, 0.5047], ["Si", 0.0003, 0.8342, 0.5053], ["Si", 0.9998, 0.3332, 0.5046], ["C", 0.1667, 0.5, 0.4924], ["C", 0.3333, 0.8333, 0.4924], ["C", 0.1667, 1.0, 0.4924], ["C", 0.3333, 0.3333, 0.4924], ["C", 0.5, 0.6667, 0.4924], ["C", 0.5, 0.1667, 0.4924], ["C", 0.6667, 0.5, 0.4924], ["C", 0.8333, 0.8333, 0.4924], ["C", 0.6667, 1.0, 0.4924], ["C", 0.8333, 0.3333, 0.4924], ["C", 0.0, 0.6667, 0.4924], ["C", 0.0, 0.1667, 0.4924], ["Si", 0.1667, 0.5, 0.454], ["Si", 0.3333, 0.8333, 0.454], ["Si", 0.1667, 1.0, 0.454], ["Si", 0.3333, 0.3333, 0.454], ["Si", 0.5, 0.6667, 0.454], ["Si", 0.5, 0.1667, 0.454], ["Si", 0.6667, 0.5, 0.454], ["Si", 0.8333, 0.8333, 0.454], ["Si", 0.6667, 1.0, 0.454], ["Si", 0.8333, 0.3333, 0.454], ["Si", 0.0, 0.6667, 0.454], ["Si", 0.0, 0.1667, 0.454], ["C", 0.1667, 0.6667, 0.4412], ["C", 0.3333, 0.0, 0.4412], ["C", 0.1667, 0.1667, 0.4412], ["C", 0.3333, 0.5, 0.4412], ["C", 0.5, 0.8333, 0.4412], ["C", 0.5, 0.3333, 0.4412], ["C", 0.6667, 0.6667, 0.4412], ["C", 0.8333, 0.0, 0.4412], ["C", 0.6667, 0.1667, 0.4412], ["C", 0.8333, 0.5, 0.4412], ["C", 0.0, 0.8333, 0.4412], ["C", 0.0, 0.3333, 0.4412], ["Si", 0.1667, 0.6667, 0.4029], ["Si", 0.3333, 0.0, 0.4029], ["Si", 0.1667, 0.1667, 0.4029], ["Si", 0.3333, 0.5, 0.4029], ["Si", 0.5, 0.8333, 0.4029], ["Si", 0.5, 0.3333, 0.4029], ["Si", 0.6667, 0.6667, 0.4029], ["Si", 0.8333, 0.0, 0.4029], ["Si", 0.6667, 0.1667, 0.4029], ["Si", 0.8333, 0.5, 0.4029], ["Si", 0.0, 0.8333, 0.4029], ["Si", 0.0, 0.3333, 0.4029], ["C", 1.0, 0.5, 0.3902], ["C", 0.1667, 0.8333, 0.3902], ["C", 0.0, 0.0, 0.3902], ["C", 0.1667, 0.3333, 0.3902], ["C", 0.3333, 0.6667, 0.3902], ["C", 0.3333, 0.1667, 0.3902], ["C", 0.5, 0.5, 0.3902], ["C", 0.6667, 0.8333, 0.3902], ["C", 0.5, 1.0, 0.3902], ["C", 0.6667, 0.3333, 0.3902], ["C", 0.8333, 0.6667, 0.3902], ["C", 0.8333, 0.1667, 0.3902], ["Si", 1.0, 0.5, 0.3518], ["Si", 0.1667, 0.8333, 0.3518], ["Si", 0.0, 0.0, 0.3518], ["Si", 0.1667, 0.3333, 0.3518], ["Si", 0.3333, 0.6667, 0.3518], ["Si", 0.3333, 0.1667, 0.3518], ["Si", 0.5, 0.5, 0.3518], ["Si", 0.6667, 0.8333, 0.3518], ["Si", 0.5, 1.0, 0.3518], ["Si", 0.6667, 0.3333, 0.3518], ["Si", 0.8333, 0.6667, 0.3518], ["Si", 0.8333, 0.1667, 0.3518], ["C", 0.1667, 0.6667, 0.339], ["C", 0.3333, 0.0, 0.339], ["C", 0.1667, 0.1667, 0.339], ["C", 0.3333, 0.5, 0.339], ["C", 0.5, 0.8333, 0.339], ["C", 0.5, 0.3333, 0.339], ["C", 0.6667, 0.6667, 0.339], ["C", 0.8333, 0.0, 0.339], ["C", 0.6667, 0.1667, 0.339], ["C", 0.8333, 0.5, 0.339], ["C", 0.0, 0.8333, 0.339], ["C", 0.0, 0.3333, 0.339], ["H", 0.1667, 0.6667, 0.3173], ["H", 0.3333, 0.0, 0.3173], ["H", 0.1667, 0.1667, 0.3173], ["H", 0.3333, 0.5, 0.3173], ["H", 0.5, 0.8333, 0.3173], ["H", 0.5, 0.3333, 0.3173], ["H", 0.6667, 0.6667, 0.3173], ["H", 0.8333, 0.0, 0.3173], ["H", 0.6667, 0.1667, 0.3173], ["H", 0.8333, 0.5, 0.3173], ["H", 0.0, 0.8333, 0.3173], ["H", 0.0, 0.3333, 0.3173], ["Si", 0.9979, 0.4992, 0.9992], ["Si", 0.1685, 0.8383, 0.9986], ["Si", 0.0025, 0.0036, 0.01], ["Si", 0.1617, 0.3314, 0.998], ["Si", 0.3309, 0.6648, 0.9983], ["Si", 0.3336, 0.1683, 0.9981], ["Si", 0.5016, 0.503, 0.9974], ["Si", 0.6751, 0.8355, 0.9985], ["Si", 0.4996, 0.9981, 0.0012], ["Si", 0.6656, 0.3308, 0.001], ["Si", 0.8311, 0.6651, 0.9983], ["Si", 0.8336, 0.1694, 0.003], ["C", 0.1655, 0.669, 0.0118], ["C", 0.3343, 0.0018, 0.0123], ["C", 0.17, 0.1704, 0.0132], ["C", 0.3312, 0.4978, 0.0113], ["C", 0.5028, 0.8321, 0.0116], ["C", 0.4999, 0.3344, 0.0117], ["C", 0.6678, 0.6677, 0.0122], ["C", 0.8344, 0.0029, 0.014], ["C", 0.665, 0.1652, 0.0144], ["C", 0.8316, 0.4997, 0.0124], ["C", 0.9993, 0.8333, 0.0127], ["C", 0.0002, 0.3345, 0.0133], ["Si", 0.1669, 0.6672, 0.0504], ["Si", 0.3338, 0.0003, 0.0508], ["Si", 0.1687, 0.1689, 0.0519], ["Si", 0.333, 0.4999, 0.05], ["Si", 0.5, 0.8321, 0.0505], ["Si", 0.5001, 0.3339, 0.0504], ["Si", 0.666, 0.666, 0.0504], ["Si", 0.8323, 0.0, 0.0525], ["Si", 0.666, 0.1667, 0.052], ["Si", 0.8326, 0.4999, 0.0508], ["Si", 0.9997, 0.8318, 0.0518], ["Si", 0.0009, 0.3347, 0.0512], ["C", 0.1667, 0.5, 0.0638], ["C", 0.3333, 0.8333, 0.0638], ["C", 0.1667, 1.0, 0.0638], ["C", 0.3333, 0.3333, 0.0638], ["C", 0.5, 0.6667, 0.0638], ["C", 0.5, 0.1667, 0.0638], ["C", 0.6667, 0.5, 0.0638], ["C", 0.8333, 0.8333, 0.0638], ["C", 0.6667, 1.0, 0.0638], ["C", 0.8333, 0.3333, 0.0638], ["C", 0.0, 0.6667, 0.0638], ["C", 0.0, 0.1667, 0.0638], ["Si", 0.1667, 0.5, 0.1022], ["Si", 0.3333, 0.8333, 0.1022], ["Si", 0.1667, 1.0, 0.1022], ["Si", 0.3333, 0.3333, 0.1022], ["Si", 0.5, 0.6667, 0.1022], ["Si", 0.5, 0.1667, 0.1022], ["Si", 0.6667, 0.5, 0.1022], ["Si", 0.8333, 0.8333, 0.1022], ["Si", 0.6667, 1.0, 0.1022], ["Si", 0.8333, 0.3333, 0.1022], ["Si", 0.0, 0.6667, 0.1022], ["Si", 0.0, 0.1667, 0.1022], ["C", 0.1667, 0.6667, 0.115], ["C", 0.3333, 0.0, 0.115], ["C", 0.1667, 0.1667, 0.115], ["C", 0.3333, 0.5, 0.115], ["C", 0.5, 0.8333, 0.115], ["C", 0.5, 0.3333, 0.115], ["C", 0.6667, 0.6667, 0.115], ["C", 0.8333, 0.0, 0.115], ["C", 0.6667, 0.1667, 0.115], ["C", 0.8333, 0.5, 0.115], ["C", 0.0, 0.8333, 0.115], ["C", 0.0, 0.3333, 0.115], ["Si", 0.1667, 0.6667, 0.1533], ["Si", 0.3333, 0.0, 0.1533], ["Si", 0.1667, 0.1667, 0.1533], ["Si", 0.3333, 0.5, 0.1533], ["Si", 0.5, 0.8333, 0.1533], ["Si", 0.5, 0.3333, 0.1533], ["Si", 0.6667, 0.6667, 0.1533], ["Si", 0.8333, 0.0, 0.1533], ["Si", 0.6667, 0.1667, 0.1533], ["Si", 0.8333, 0.5, 0.1533], ["Si", 0.0, 0.8333, 0.1533], ["Si", 0.0, 0.3333, 0.1533], ["C", 1.0, 0.5, 0.166], ["C", 0.1667, 0.8333, 0.166], ["C", 0.0, 0.0, 0.166], ["C", 0.1667, 0.3333, 0.166], ["C", 0.3333, 0.6667, 0.166], ["C", 0.3333, 0.1667, 0.166], ["C", 0.5, 0.5, 0.166], ["C", 0.6667, 0.8333, 0.166], ["C", 0.5, 1.0, 0.166], ["C", 0.6667, 0.3333, 0.166], ["C", 0.8333, 0.6667, 0.166], ["C", 0.8333, 0.1667, 0.166], ["Si", 1.0, 0.5, 0.2044], ["Si", 0.1667, 0.8333, 0.2044], ["Si", 0.0, 0.0, 0.2044], ["Si", 0.1667, 0.3333, 0.2044], ["Si", 0.3333, 0.6667, 0.2044], ["Si", 0.3333, 0.1667, 0.2044], ["Si", 0.5, 0.5, 0.2044], ["Si", 0.6667, 0.8333, 0.2044], ["Si", 0.5, 1.0, 0.2044], ["Si", 0.6667, 0.3333, 0.2044], ["Si", 0.8333, 0.6667, 0.2044], ["Si", 0.8333, 0.1667, 0.2044], ["C", 0.1667, 0.6667, 0.2172], ["C", 0.3333, 0.0, 0.2172], ["C", 0.1667, 0.1667, 0.2172], ["C", 0.3333, 0.5, 0.2172], ["C", 0.5, 0.8333, 0.2172], ["C", 0.5, 0.3333, 0.2172], ["C", 0.6667, 0.6667, 0.2172], ["C", 0.8333, 0.0, 0.2172], ["C", 0.6667, 0.1667, 0.2172], ["C", 0.8333, 0.5, 0.2172], ["C", 0.0, 0.8333, 0.2172], ["C", 0.0, 0.3333, 0.2172], ["H", 0.1667, 0.6667, 0.2389], ["H", 0.3333, 0.0, 0.2389], ["H", 0.1667, 0.1667, 0.2389], ["H", 0.3333, 0.5, 0.2389], ["H", 0.5, 0.8333, 0.2389], ["H", 0.5, 0.3333, 0.2389], ["H", 0.6667, 0.6667, 0.2389], ["H", 0.8333, 0.0, 0.2389], ["H", 0.6667, 0.1667, 0.2389], ["H", 0.8333, 0.5, 0.2389], ["H", 0.0, 0.8333, 0.2389], ["H", 0.0, 0.3333, 0.2389], ["O", 0.8335, 0.5382, 0.8308], ["O", 0.1132, 0.6429, 0.8439], ["Sr", 0.357, 0.0542, 0.9272], ["O", 0.0436, 0.0298, 0.6556], ["Sr", 0.9018, 0.4059, 0.8654], ["O", 0.9894, 0.4865, 0.9669], ["Sr", 0.398, 0.286, 0.7739], ["Sr", 0.7693, 0.57, 0.7827], ["Sr", 0.0951, 0.9404, 0.7916], ["O", 0.9945, 0.0036, 0.5895], ["Sr", 0.5244, 0.688, 0.7662], ["Si", 0.6386, 0.5846, 0.6592], ["O", 0.3431, 0.8269, 0.9023], ["O", 0.6667, 0.8374, 0.5908], ["O", 0.2939, 0.4984, 0.7948], ["Sr", 0.919, 0.8357, 0.6868], ["Sr", 0.2964, 0.9661, 0.684], ["O", 0.0082, 0.0608, 0.7168], ["O", 0.6433, 0.2352, 0.8541], ["Sr", 0.9072, 0.4681, 0.6825], ["O", 0.1073, 0.3613, 0.8936], ["Sr", 0.3116, 0.5855, 0.8751], ["O", 0.4378, 0.4786, 0.7401], ["O", 0.1638, 0.857, 0.9661], ["O", 0.528, 0.5102, 0.5886], ["O", 0.808, 0.8166, 0.7808], ["Sr", 0.3312, 0.3583, 0.9306], ["O", 0.6923, 0.7514, 0.6523], ["O", 0.8204, 0.6545, 0.5892], ["O", 0.3615, 0.039, 0.7932], ["Sr", 0.1446, 0.673, 0.9373], ["Sr", 0.6997, 0.4907, 0.9313], ["O", 0.1077, 0.9035, 0.7409], ["O", 0.7137, 0.8595, 0.9667], ["Sr", 0.841, 0.0407, 0.7575], ["O", 0.6316, 0.2882, 0.7645], ["O", 0.8202, 0.0544, 0.8561], ["O", 0.5844, 0.2049, 0.6805], ["O", 0.1398, 0.3333, 0.5893], ["Si", 0.773, 0.3101, 0.7467], ["O", 0.9969, 0.4806, 0.5893], ["O", 0.6665, 0.3021, 0.9672], ["O", 0.3058, 0.1524, 0.7221], ["O", 0.5363, 0.5003, 0.8065], ["O", 0.6573, 0.4946, 0.6323], ["Sr", 0.1678, 0.4078, 0.7516], ["Si", 0.6419, 0.1009, 0.6931], ["O", 0.039, 0.6875, 0.794], ["Sr", 0.3614, 0.6342, 0.6941], ["O", 0.5051, 0.9419, 0.7012], ["Sr", 0.5299, 0.3765, 0.7078], ["Sr", 0.3011, 0.7466, 0.8028], ["Sr", 0.0726, 0.1535, 0.8698], ["O", 0.6912, 0.1561, 0.9241], ["O", 0.1521, 0.8182, 0.5896], ["Sr", 0.9724, 0.3198, 0.9331], ["Sr", 0.1467, 0.6771, 0.6272], ["O", 0.321, 0.3866, 0.8435], ["Sr", 0.8399, 0.9817, 0.6253], ["Si", 0.9971, 0.3373, 0.6021], ["O", 0.1348, 0.1496, 0.763], ["Sr", 0.4922, 0.8389, 0.6234], ["O", 0.3273, 0.6669, 0.9657], ["Si", 0.3981, 0.5084, 0.8197], ["Si", 0.9969, 0.6716, 0.8266], ["O", 0.3191, 0.1685, 0.9659], ["Sr", 0.3349, 0.468, 0.623], ["Sr", 0.6235, 0.1582, 0.8078], ["O", 0.0764, 0.7265, 0.685], ["O", 0.4941, 0.577, 0.9024], ["Sr", 0.5215, 0.7498, 0.9349], ["O", 0.7703, 0.106, 0.675], ["O", 0.1103, 0.0035, 0.9068], ["O", 0.8313, 0.4652, 0.7318], ["O", 0.7108, 0.1695, 0.725], ["O", 0.853, 0.1912, 0.5904], ["O", 0.1078, 0.4525, 0.7064], ["Sr", 0.7225, 0.8523, 0.8245], ["O", 0.8109, 0.1595, 0.9696], ["O", 0.3467, 0.9547, 0.6398], ["Sr", 0.5436, 0.3924, 0.8646], ["O", 0.5219, 0.0199, 0.5905], ["O", 0.013, 0.3506, 0.6343], ["O", 0.4598, 0.6742, 0.8324], ["O", 0.8887, 0.294, 0.7655], ["Sr", 0.1738, 0.008, 0.6178], ["Sr", 0.6117, 0.042, 0.8795], ["O", 0.8457, 0.6748, 0.9659], ["O", 0.1378, 0.3058, 0.9658], ["Sr", 0.0347, 0.2247, 0.679], ["O", 0.5118, 0.5106, 0.9648], ["O", 0.3179, 0.6393, 0.6491], ["O", 0.4696, 0.4852, 0.6682], ["O", 0.355, 0.1954, 0.5911], ["O", 0.3153, 0.7184, 0.7525], ["O", 0.6081, 0.9455, 0.7857], ["O", 0.9346, 0.5655, 0.9041], ["Si", 0.6685, 0.1562, 0.9558], ["O", 0.4865, 0.2869, 0.9082], ["Sr", 0.0859, 0.6698, 0.7342], ["Sr", 0.5387, 0.1829, 0.6248], ["Sr", 0.4494, 0.985, 0.7506], ["O", 0.3264, 0.6561, 0.5914], ["O", 0.0131, 0.8265, 0.8371], ["Sr", 0.9807, 0.9211, 0.9482], ["Sr", 0.1009, 0.8016, 0.8815], ["Si", 0.1414, 0.0678, 0.7344], ["Si", 0.675, 0.5143, 0.5998], ["O", 0.7392, 0.5724, 0.6825], ["O", 0.6749, 0.3681, 0.5888], ["O", 0.519, 0.016, 0.967]]}, "structure_after_r2scan": {"lattice_angstrom": [[9.228, 5.328, 0.0], [-9.228, 5.328, 0.0], [0.0, 0.0, 49.271]], "sites_fractional": [["Si", 0.9999, 0.4993, 0.5552], ["Si", 0.1637, 0.8301, 0.5572], ["Si", 0.9967, 0.9996, 0.5568], ["Si", 0.1618, 0.3301, 0.5554], ["Si", 0.3315, 0.6659, 0.558], ["Si", 0.3365, 0.171, 0.558], ["Si", 0.5026, 0.5017, 0.5543], ["Si", 0.6636, 0.8336, 0.5578], ["Si", 0.4997, 0.0008, 0.5577], ["Si", 0.6673, 0.3355, 0.5544], ["Si", 0.8341, 0.6693, 0.5553], ["Si", 0.8313, 0.1655, 0.5555], ["C", 0.166, 0.6649, 0.5437], ["C", 0.3322, 0.0008, 0.5448], ["C", 0.1668, 0.1666, 0.5442], ["C", 0.3322, 0.4982, 0.5446], ["C", 0.4974, 0.8327, 0.5443], ["C", 0.5007, 0.3344, 0.5427], ["C", 0.6674, 0.6692, 0.5431], ["C", 0.8305, 0.9998, 0.5437], ["C", 0.6666, 0.1683, 0.5438], ["C", 0.8351, 0.502, 0.5431], ["C", 0.999, 0.834, 0.5436], ["C", 0.9979, 0.3323, 0.5426], ["Si", 0.167, 0.6667, 0.5054], ["Si", 0.3329, 0.9999, 0.5061], ["Si", 0.1668, 0.1663, 0.5056], ["Si", 0.3331, 0.4998, 0.5054], ["Si", 0.499, 0.8331, 0.5059], ["Si", 0.4995, 0.3328, 0.5048], ["Si", 0.6671, 0.6678, 0.505], ["Si", 0.8324, 0.9997, 0.5054], ["Si", 0.6664, 0.1665, 0.5052], ["Si", 0.8341, 0.5007, 0.5048], ["Si", 0.9997, 0.8334, 0.5054], ["Si", 0.9995, 0.3328, 0.5046], ["C", 0.1667, 0.5, 0.4924], ["C", 0.3333, 0.8333, 0.4924], ["C", 0.1667, 1.0, 0.4924], ["C", 0.3333, 0.3333, 0.4924], ["C", 0.5, 0.6667, 0.4924], ["C", 0.5, 0.1667, 0.4924], ["C", 0.6667, 0.5, 0.4924], ["C", 0.8333, 0.8333, 0.4924], ["C", 0.6667, 1.0, 0.4924], ["C", 0.8333, 0.3333, 0.4924], ["C", 0.0, 0.6667, 0.4924], ["C", 0.0, 0.1667, 0.4924], ["Si", 0.1667, 0.5, 0.454], ["Si", 0.3333, 0.8333, 0.454], ["Si", 0.1667, 1.0, 0.454], ["Si", 0.3333, 0.3333, 0.454], ["Si", 0.5, 0.6667, 0.454], ["Si", 0.5, 0.1667, 0.454], ["Si", 0.6667, 0.5, 0.454], ["Si", 0.8333, 0.8333, 0.454], ["Si", 0.6667, 1.0, 0.454], ["Si", 0.8333, 0.3333, 0.454], ["Si", 0.0, 0.6667, 0.454], ["Si", 0.0, 0.1667, 0.454], ["C", 0.1667, 0.6667, 0.4412], ["C", 0.3333, 0.0, 0.4412], ["C", 0.1667, 0.1667, 0.4412], ["C", 0.3333, 0.5, 0.4412], ["C", 0.5, 0.8333, 0.4412], ["C", 0.5, 0.3333, 0.4412], ["C", 0.6667, 0.6667, 0.4412], ["C", 0.8333, 0.0, 0.4412], ["C", 0.6667, 0.1667, 0.4412], ["C", 0.8333, 0.5, 0.4412], ["C", 0.0, 0.8333, 0.4412], ["C", 0.0, 0.3333, 0.4412], ["Si", 0.1667, 0.6667, 0.4029], ["Si", 0.3333, 0.0, 0.4029], ["Si", 0.1667, 0.1667, 0.4029], ["Si", 0.3333, 0.5, 0.4029], ["Si", 0.5, 0.8333, 0.4029], ["Si", 0.5, 0.3333, 0.4029], ["Si", 0.6667, 0.6667, 0.4029], ["Si", 0.8333, 0.0, 0.4029], ["Si", 0.6667, 0.1667, 0.4029], ["Si", 0.8333, 0.5, 0.4029], ["Si", 0.0, 0.8333, 0.4029], ["Si", 0.0, 0.3333, 0.4029], ["C", 1.0, 0.5, 0.3902], ["C", 0.1667, 0.8333, 0.3902], ["C", 0.0, 0.0, 0.3902], ["C", 0.1667, 0.3333, 0.3902], ["C", 0.3333, 0.6667, 0.3902], ["C", 0.3333, 0.1667, 0.3902], ["C", 0.5, 0.5, 0.3902], ["C", 0.6667, 0.8333, 0.3902], ["C", 0.5, 1.0, 0.3902], ["C", 0.6667, 0.3333, 0.3902], ["C", 0.8333, 0.6667, 0.3902], ["C", 0.8333, 0.1667, 0.3902], ["Si", 1.0, 0.5, 0.3518], ["Si", 0.1667, 0.8333, 0.3518], ["Si", 0.0, 0.0, 0.3518], ["Si", 0.1667, 0.3333, 0.3518], ["Si", 0.3333, 0.6667, 0.3518], ["Si", 0.3333, 0.1667, 0.3518], ["Si", 0.5, 0.5, 0.3518], ["Si", 0.6667, 0.8333, 0.3518], ["Si", 0.5, 1.0, 0.3518], ["Si", 0.6667, 0.3333, 0.3518], ["Si", 0.8333, 0.6667, 0.3518], ["Si", 0.8333, 0.1667, 0.3518], ["C", 0.1667, 0.6667, 0.339], ["C", 0.3333, 0.0, 0.339], ["C", 0.1667, 0.1667, 0.339], ["C", 0.3333, 0.5, 0.339], ["C", 0.5, 0.8333, 0.339], ["C", 0.5, 0.3333, 0.339], ["C", 0.6667, 0.6667, 0.339], ["C", 0.8333, 0.0, 0.339], ["C", 0.6667, 0.1667, 0.339], ["C", 0.8333, 0.5, 0.339], ["C", 0.0, 0.8333, 0.339], ["C", 0.0, 0.3333, 0.339], ["H", 0.1667, 0.6667, 0.3173], ["H", 0.3333, 0.0, 0.3173], ["H", 0.1667, 0.1667, 0.3173], ["H", 0.3333, 0.5, 0.3173], ["H", 0.5, 0.8333, 0.3173], ["H", 0.5, 0.3333, 0.3173], ["H", 0.6667, 0.6667, 0.3173], ["H", 0.8333, 0.0, 0.3173], ["H", 0.6667, 0.1667, 0.3173], ["H", 0.8333, 0.5, 0.3173], ["H", 0.0, 0.8333, 0.3173], ["H", 0.0, 0.3333, 0.3173], ["Si", 0.998, 0.4979, 0.9992], ["Si", 0.1691, 0.8373, 0.9988], ["Si", 0.002, 0.0023, 0.0098], ["Si", 0.1622, 0.33, 0.9979], ["Si", 0.3306, 0.6635, 0.9983], ["Si", 0.3339, 0.1663, 0.9978], ["Si", 0.5018, 0.5019, 0.9974], ["Si", 0.6758, 0.8343, 0.9986], ["Si", 0.4996, 0.9966, 0.0011], ["Si", 0.6658, 0.3291, 0.0006], ["Si", 0.8307, 0.6629, 0.998], ["Si", 0.8338, 0.1681, 0.0029], ["C", 0.1655, 0.6678, 0.0118], ["C", 0.3349, 0.0008, 0.0122], ["C", 0.1699, 0.1686, 0.0129], ["C", 0.3316, 0.4969, 0.0111], ["C", 0.5027, 0.8309, 0.0114], ["C", 0.5002, 0.3331, 0.0113], ["C", 0.6678, 0.666, 0.0121], ["C", 0.8344, 0.0018, 0.0141], ["C", 0.6649, 0.1639, 0.0141], ["C", 0.8315, 0.498, 0.0121], ["C", 0.999, 0.8321, 0.0124], ["C", 0.0005, 0.3334, 0.0131], ["Si", 0.1669, 0.667, 0.0503], ["Si", 0.3341, 0.0001, 0.0507], ["Si", 0.1686, 0.1684, 0.0518], ["Si", 0.3329, 0.4995, 0.0499], ["Si", 0.5, 0.8318, 0.0503], ["Si", 0.5002, 0.3335, 0.0502], ["Si", 0.6659, 0.6656, 0.0503], ["Si", 0.8324, 0.9999, 0.0526], ["Si", 0.666, 0.1667, 0.0518], ["Si", 0.8322, 0.4995, 0.0506], ["Si", 0.9995, 0.8317, 0.0517], ["Si", 0.0008, 0.3344, 0.0511], ["C", 0.1667, 0.5, 0.0638], ["C", 0.3333, 0.8333, 0.0638], ["C", 0.1667, 1.0, 0.0638], ["C", 0.3333, 0.3333, 0.0638], ["C", 0.5, 0.6667, 0.0638], ["C", 0.5, 0.1667, 0.0638], ["C", 0.6667, 0.5, 0.0638], ["C", 0.8333, 0.8333, 0.0638], ["C", 0.6667, 1.0, 0.0638], ["C", 0.8333, 0.3333, 0.0638], ["C", 0.0, 0.6667, 0.0638], ["C", 0.0, 0.1667, 0.0638], ["Si", 0.1667, 0.5, 0.1022], ["Si", 0.3333, 0.8333, 0.1022], ["Si", 0.1667, 1.0, 0.1022], ["Si", 0.3333, 0.3333, 0.1022], ["Si", 0.5, 0.6667, 0.1022], ["Si", 0.5, 0.1667, 0.1022], ["Si", 0.6667, 0.5, 0.1022], ["Si", 0.8333, 0.8333, 0.1022], ["Si", 0.6667, 1.0, 0.1022], ["Si", 0.8333, 0.3333, 0.1022], ["Si", 0.0, 0.6667, 0.1022], ["Si", 0.0, 0.1667, 0.1022], ["C", 0.1667, 0.6667, 0.115], ["C", 0.3333, 0.0, 0.115], ["C", 0.1667, 0.1667, 0.115], ["C", 0.3333, 0.5, 0.115], ["C", 0.5, 0.8333, 0.115], ["C", 0.5, 0.3333, 0.115], ["C", 0.6667, 0.6667, 0.115], ["C", 0.8333, 0.0, 0.115], ["C", 0.6667, 0.1667, 0.115], ["C", 0.8333, 0.5, 0.115], ["C", 0.0, 0.8333, 0.115], ["C", 0.0, 0.3333, 0.115], ["Si", 0.1667, 0.6667, 0.1533], ["Si", 0.3333, 0.0, 0.1533], ["Si", 0.1667, 0.1667, 0.1533], ["Si", 0.3333, 0.5, 0.1533], ["Si", 0.5, 0.8333, 0.1533], ["Si", 0.5, 0.3333, 0.1533], ["Si", 0.6667, 0.6667, 0.1533], ["Si", 0.8333, 0.0, 0.1533], ["Si", 0.6667, 0.1667, 0.1533], ["Si", 0.8333, 0.5, 0.1533], ["Si", 0.0, 0.8333, 0.1533], ["Si", 0.0, 0.3333, 0.1533], ["C", 1.0, 0.5, 0.166], ["C", 0.1667, 0.8333, 0.166], ["C", 0.0, 0.0, 0.166], ["C", 0.1667, 0.3333, 0.166], ["C", 0.3333, 0.6667, 0.166], ["C", 0.3333, 0.1667, 0.166], ["C", 0.5, 0.5, 0.166], ["C", 0.6667, 0.8333, 0.166], ["C", 0.5, 1.0, 0.166], ["C", 0.6667, 0.3333, 0.166], ["C", 0.8333, 0.6667, 0.166], ["C", 0.8333, 0.1667, 0.166], ["Si", 1.0, 0.5, 0.2044], ["Si", 0.1667, 0.8333, 0.2044], ["Si", 0.0, 0.0, 0.2044], ["Si", 0.1667, 0.3333, 0.2044], ["Si", 0.3333, 0.6667, 0.2044], ["Si", 0.3333, 0.1667, 0.2044], ["Si", 0.5, 0.5, 0.2044], ["Si", 0.6667, 0.8333, 0.2044], ["Si", 0.5, 1.0, 0.2044], ["Si", 0.6667, 0.3333, 0.2044], ["Si", 0.8333, 0.6667, 0.2044], ["Si", 0.8333, 0.1667, 0.2044], ["C", 0.1667, 0.6667, 0.2172], ["C", 0.3333, 0.0, 0.2172], ["C", 0.1667, 0.1667, 0.2172], ["C", 0.3333, 0.5, 0.2172], ["C", 0.5, 0.8333, 0.2172], ["C", 0.5, 0.3333, 0.2172], ["C", 0.6667, 0.6667, 0.2172], ["C", 0.8333, 0.0, 0.2172], ["C", 0.6667, 0.1667, 0.2172], ["C", 0.8333, 0.5, 0.2172], ["C", 0.0, 0.8333, 0.2172], ["C", 0.0, 0.3333, 0.2172], ["H", 0.1667, 0.6667, 0.2389], ["H", 0.3333, 0.0, 0.2389], ["H", 0.1667, 0.1667, 0.2389], ["H", 0.3333, 0.5, 0.2389], ["H", 0.5, 0.8333, 0.2389], ["H", 0.5, 0.3333, 0.2389], ["H", 0.6667, 0.6667, 0.2389], ["H", 0.8333, 0.0, 0.2389], ["H", 0.6667, 0.1667, 0.2389], ["H", 0.8333, 0.5, 0.2389], ["H", 0.0, 0.8333, 0.2389], ["H", 0.0, 0.3333, 0.2389], ["O", 0.7985, 0.5069, 0.8348], ["O", 0.0834, 0.5993, 0.843], ["Sr", 0.3596, 0.0442, 0.9269], ["O", 0.0369, 0.0054, 0.656], ["Sr", 0.888, 0.3747, 0.8677], ["O", 0.9898, 0.4859, 0.9668], ["Sr", 0.3743, 0.2411, 0.7742], ["Sr", 0.7272, 0.5136, 0.7783], ["Sr", 0.0668, 0.8875, 0.7889], ["O", 0.9912, 0.9994, 0.5893], ["Sr", 0.5055, 0.6509, 0.7717], ["Si", 0.6283, 0.56, 0.6595], ["O", 0.3386, 0.8096, 0.9004], ["O", 0.6608, 0.8313, 0.5903], ["O", 0.2719, 0.4302, 0.7947], ["Sr", 0.9073, 0.8036, 0.685], ["Sr", 0.2784, 0.9497, 0.6831], ["O", 0.9731, 0.0129, 0.7174], ["O", 0.6324, 0.1807, 0.8532], ["Sr", 0.8864, 0.4279, 0.6794], ["O", 0.0833, 0.3332, 0.8918], ["Sr", 0.3002, 0.5555, 0.8746], ["O", 0.4971, 0.4585, 0.7478], ["O", 0.1648, 0.856, 0.9662], ["O", 0.5263, 0.5051, 0.5885], ["O", 0.7834, 0.7683, 0.7846], ["Sr", 0.3365, 0.3503, 0.9314], ["O", 0.6887, 0.7275, 0.6523], ["O", 0.8151, 0.647, 0.5895], ["O", 0.3271, 0.9666, 0.7937], ["Sr", 0.1444, 0.6723, 0.938], ["Sr", 0.7032, 0.4853, 0.9307], ["O", 0.1121, 0.8807, 0.7372], ["O", 0.7166, 0.8582, 0.9667], ["Sr", 0.8157, 0.9917, 0.7588], ["O", 0.6017, 0.2245, 0.7632], ["O", 0.8056, 0.9772, 0.8604], ["O", 0.5747, 0.1792, 0.6806], ["O", 0.1335, 0.3277, 0.5895], ["Si", 0.7496, 0.2592, 0.7461], ["O", 0.9924, 0.4741, 0.5894], ["O", 0.6666, 0.2982, 0.9665], ["O", 0.2752, 0.1463, 0.7191], ["O", 0.5087, 0.4277, 0.8108], ["O", 0.6488, 0.4746, 0.6321], ["Sr", 0.1332, 0.367, 0.7526], ["Si", 0.6232, 0.0648, 0.6915], ["O", 0.9967, 0.6312, 0.794], ["Sr", 0.3408, 0.6121, 0.6919], ["O", 0.4805, 0.9084, 0.6993], ["Sr", 0.5255, 0.3504, 0.7084], ["Sr", 0.2614, 0.6925, 0.802], ["Sr", 0.0624, 0.1228, 0.8709], ["O", 0.6896, 0.1472, 0.9236], ["O", 0.1471, 0.8123, 0.5894], ["Sr", 0.9736, 0.3177, 0.9338], ["Sr", 0.1373, 0.6682, 0.6271], ["O", 0.2957, 0.3428, 0.8465], ["Sr", 0.8314, 0.9611, 0.6249], ["Si", 0.989, 0.329, 0.6022], ["O", 0.1109, 0.1069, 0.7628], ["Sr", 0.4842, 0.8329, 0.6227], ["O", 0.3251, 0.6645, 0.9656], ["Si", 0.3735, 0.4508, 0.8209], ["Si", 0.9638, 0.6272, 0.8269], ["O", 0.3206, 0.1645, 0.9654], ["Sr", 0.3323, 0.4604, 0.6217], ["Sr", 0.5878, 0.0919, 0.8065], ["O", 0.0636, 0.6917, 0.6819], ["O", 0.4853, 0.5688, 0.9026], ["Sr", 0.5213, 0.7351, 0.9365], ["O", 0.7445, 0.0658, 0.6716], ["O", 0.1106, 0.9779, 0.9066], ["O", 0.8074, 0.4176, 0.7322], ["O", 0.6998, 0.1275, 0.7229], ["O", 0.8474, 0.1844, 0.59], ["O", 0.089, 0.4182, 0.7063], ["Sr", 0.7322, 0.7633, 0.8339], ["O", 0.8112, 0.1566, 0.9694], ["O", 0.3375, 0.9441, 0.6393], ["Sr", 0.5353, 0.3414, 0.8611], ["O", 0.5171, 0.0154, 0.5901], ["O", 0.9968, 0.338, 0.6346], ["O", 0.4421, 0.6243, 0.8296], ["O", 0.8661, 0.2461, 0.7652], ["Sr", 0.1708, 0.0029, 0.6168], ["Sr", 0.6082, 0.9964, 0.8809], ["O", 0.8453, 0.6716, 0.9654], ["O", 0.1408, 0.3042, 0.9654], ["Sr", 0.0116, 0.187, 0.6802], ["O", 0.5117, 0.5103, 0.9646], ["O", 0.3106, 0.6275, 0.6476], ["O", 0.4589, 0.4655, 0.6684], ["O", 0.352, 0.1923, 0.5908], ["O", 0.2783, 0.6575, 0.753], ["O", 0.5795, 0.9058, 0.7783], ["O", 0.9354, 0.5471, 0.9044], ["Si", 0.6687, 0.1515, 0.9555], ["O", 0.4892, 0.2777, 0.9078], ["Sr", 0.0608, 0.6272, 0.7308], ["Sr", 0.5323, 0.1742, 0.6243], ["Sr", 0.4193, 0.9313, 0.7487], ["O", 0.3234, 0.6515, 0.5908], ["O", 0.9904, 0.7882, 0.8363], ["Sr", 0.9835, 0.9183, 0.9485], ["Sr", 0.0996, 0.7777, 0.88], ["Si", 0.1193, 0.0379, 0.7329], ["Si", 0.6704, 0.5046, 0.5998], ["O", 0.728, 0.5415, 0.6823], ["O", 0.671, 0.3602, 0.5884], ["O", 0.5186, 0.0126, 0.9666]]}, "definitions": "The barrier for holes is the channel's valence edge less the insulator's, and that for electrons is the insulator's conduction edge less the channel's. By our own rule, the glass's valence edge passes over one filled level for every 20 anions, which in oxides usually puts it 0.2 to 0.7 eV under the highest, and with nitrogen can put it further. Its conduction edge passes over up to as many empty levels that are spread over fewer than ten atoms.", "run_times": ["r²SCAN and HSE06 on the channel's crystal (8 atoms): 8 s on 16 vCPUs (Intel Xeon).", "melt, quench and vibrations of the glass with PET-MAD, 6 runs (99 atoms): 1,245 to 2,985 s each on 4 vCPUs (AMD EPYC).", "r²SCAN relaxation of the glass in the DFT code, 6 runs (99 atoms): 154 to 745 s each on 16 vCPUs (AMD EPYC, Intel Xeon).", "levels of the glass in the DFT code, once with HSE06 and twice with dielectric-dependent PBE0, 6 runs (99 atoms): 181 to 401 s each on 16 vCPUs (AMD EPYC, Intel Xeon).", "melt and quench of the insulator on the channel with PET-MAD, 10 runs (279 atoms): 828 to 8,291 s each on 16 vCPUs (AMD EPYC, Intel Xeon).", "r²SCAN relaxation of the stack in the DFT code, 10 runs (375 atoms): 219 to 902 s each on 16 vCPUs (AMD EPYC, Intel Xeon)."]}